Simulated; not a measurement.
{"step": "MoO2F2* → MoOF2* + O*", "face": "Mo(110)", "about": "Part of a network of reactions for the thermal atomic layer deposition of Mo on itself. The slab was cut from the crystal at rev-vdW-DF2's lattice (a = 3.149 Å), and is 6.7 Å thick, with its lowest 50% of atoms held. In rev-vdW-DF2's tests of this slab with Cl, CO and an adatom, a finer k-mesh than the energies' moved an energy of adsorption by up to 0.03 eV (1.5%), a wider cell (where the site was the same) by 0.02 eV (0.8%), and more held layers by 0.02 eV (0.9%), where the percentages are of those energies' mean size. ", "method": "Plane-wave PAW DFT in our DFT code. rev-vdW-DF2 made the structures and vibrations, from starts that learned potentials proposed, and r²SCAN+rVV10, optB88-vdW and RPBE are single points on those structures. optB88-vdW is close kin to rev-vdW-DF2, so their agreement shows little. RPBE has no dispersion, so it binds large fragments too weakly, to the slab and to each other. A star marks what is adsorbed. Energies are electronic, with no zero-point energy unless they say so. PET-MAD ran with D3 dispersion. The slab is Mo64, with its lowest 32 atoms held, in a cell of 1.12 nm² by 22.5 Å, with a dipole correction. Its k-mesh is 2×2 shifted for structures and 3×3 for energies, which are extrapolated from a Gaussian smearing of 0.2 eV. Each energy had a search for lower electronic states. rev-vdW-DF2's also tested for a magnet, and the other methods have spin only where it found one. In a bond or a structure the slab's atoms are marked (s) and the layer's (l), and z is from the slab's highest atom under the layer alone. Atoms count as bonded within 1.22 times the sum of their covalent radii plus 0.1 Å, and hollows of different stacking aren't told apart. Wavenumbers are with the slab held still, so by the reduced mass the stretch of a bond to one of its atoms is too low, by up to about half where that atom is much the lighter. The layer is held still too, so the stretch of a heavy atom's bond to one of its light atoms can be several times too low. The layer's copies are spectators, and whatever the equation names is added to them. Every structure has that same count, which stay whole on the slab but are arranged anew, and its energy is taken against the layer alone, as its own search arranged it, which needn't be the lowest way. What is added can squeeze the spectators into the rest of a small cell, which can cost more than on a wide face at this coverage. Only a metal atom that is added, bare or in a complex, may bond to spectators, and not if one of its ligands is their like. Any other bond to one counts as another species, and so as another step. Whether such a layer would form, or last at a process's temperature, isn't tested here. Each reactant and product is at its lowest found, in a cell of its own with the whole layer. But MoO2F2* was sought by landing the free molecule, so a lower form may lie behind a barrier. A path may pass through such a form, and the values still count from the given one.", "the_layer_alone_in_rev-vdW-DF2": {"copies_by_their_bonds": {"H to 3 Mo": 12}}, "search": "The learned potential PET-MAD began 18 scans and 40 guesses with the bonds half made, tried tops in 64 further arrangements of the spectators, and refined the lowest. A further search put DFT's top on the clean face among the spectators. DFT tried only the lowest few paths, and a lower one may exist. Moves between sites, of the spectators too, are taken to be faster than the step.", "known_errors": ["Against 15 barriers of small molecules on Ru, Rh, Ir and NiAl, derived from measurements (three are those of functionals that match molecular beams, one of them RPBE), the mean absolute error was 0.41 eV (46% of the mean size) in rev-vdW-DF2, 0.50 (55%) in r²SCAN+rVV10, 0.35 (39%) in optB88-vdW and 0.16 (18%) in RPBE. On average rev-vdW-DF2 put the 7 from the gas 0.56 eV (77%) too low, the 5 splittings on the surface 0.29 eV (31%) too low and the 3 recombinations 0.28 eV (22%) too high. In rev-vdW-DF2, 29 differences between them of over 0.2 eV (0.87 on average) were 58% off, and 86% had the right sign. So rev-vdW-DF2 missed our pass mark (0.2 eV and 25%, with differences under 50% off and 85% right in sign). RPBE met it. Trends between faces are barely tested. No measured case had a halogen, a precursor or a large ligand, or was on Mo or a silicide.", "In all 26 whole reactions that were checked against tabulated enthalpies (of metal halides, carbonyls and RuO₄), all four methods put the way from the gaseous precursor to the film too far uphill, by a mean 1.6 to 1.9 eV a molecule (47% to 57% of the mean size). Their spread doesn't show this error, and how it's shared among the steps is unknown.", "That check is of clean faces. Among spectators only two values were checked, water's binding among O on Ru and CO's barrier to burning among O on Rh (with 0.44 of a layer, against the measured 0.5), and the mean absolute error was 0.18 eV (20% of the mean size) in rev-vdW-DF2, 0.33 (37%) in r²SCAN+rVV10, 0.18 (21%) in optB88-vdW and 0.27 (30%) in RPBE. These are too few for a pass.", "A lower arrangement may exist. A fragment that is no step's reactant has seldom had such a start.", "Of 161 random states and tops on covered faces, a search twice as long from another seed found one lower by over 0.1 eV for 29 (18%), by 1.12 eV at most, and only a higher one for 25. It found one for 1 of the 2 that had none.", "In 14 random cases with no spin in the narrower cells, VASP's r²SCAN+rVV10 gave the saddles' heights over their two ends within 0.008 eV of this program's on average (1.0% of their mean size), and 0.04 eV at worst."], "outcome": "On the lowest proposed path DFT couldn't converge this step's saddle, so the barrier is only an estimate, which may be too high or too low. The top is no stationary point: DFT relaxed it with its reacting coordinates held where PET-MAD's path was highest, and with springs on any other bond within the adsorbate that was about to part. ", "top_above_the_reactants_eV": {"clean": {"rev-vdW-DF2": 0.22, "r²SCAN+rVV10": 0.19, "optB88-vdW": 0.18, "RPBE": 0.19}}, "top_above_the_free_molecule_eV": {"clean": {"rev-vdW-DF2": -3.84, "r²SCAN+rVV10": -4.35, "optB88-vdW": -3.9, "RPBE": -2.32}}, "entrance": "PET-MAD pressed the molecule through the layer onto the slab and lifted it off in several ways, and DFT relaxed only the highest point of the lowest one or two, with the height of its centre held and springs that keep its bonds from stretching far, which can raise it. A point whose layer then moved by over 0.8 Å is passed over, so the easiest way in may be lower. It lay 2.5 Å from the slab, and at -0.24 eV against the free molecule in rev-vdW-DF2. So no clear barrier over the gas was seen, but the potential may hide one further in. In rev-vdW-DF2 it takes 1.0 eV/Å to hold it there, so it's on a steep slope, and the top lies elsewhere.", "in_rev-vdW-DF2": {"apart": {"MoO2F2*": "Mo to 4 Mo; O to 3 Mo (×2)"}, "at_the_top": {"bonds_to_the_slab_Å": {"Mo1–Mo(s)": [2.39, 2.92, 3.14, 3.41], "O4–Mo(s)": [2.01, 2.07, 2.14], "O5–Mo(s)": [2.13, 2.17]}, "own_bonds_Å": {"Mo1–F2": 1.89, "Mo1–F3": 1.87, "Mo1–O5": 1.88}, "bader_charge_e": -1.7, "bader_charges_e": {"Mo1": 1.63, "F2": -0.62, "F3": -0.61, "O4": -1.06, "O5": -1.03}, "work_function_eV": {"the_layer_alone": 4.84, "with_it": 5.29}, "wavenumbers_cm-1": "39i 72 90 124 136 164 222 253 307 373 396 484 593 606 644", "to_the_nearest_spectators_Å": ["O5–H(l) 2.45", "Mo1–H(l) 2.87", "O5–H(l) 2.90"], "structure_Å": "Mo1 0.00 0.00 2.16; F2 -1.10 1.38 2.84; F3 -0.37 -1.43 3.31; O4 1.57 -2.19 1.27; O5 1.58 0.93 1.76; Mo(s) -0.84 -0.49 -0.03; Mo(s) -1.66 2.06 0.00; Mo(s) 2.06 -0.44 0.13; Mo(s) 1.05 2.05 0.02; Mo(s) 0.19 -3.02 0.07; Mo(s) 2.88 -3.08 -0.05; H(l) 3.50 -0.54 1.37; H(l) -2.23 -1.44 1.06; H(l) 1.42 3.74 1.08"}}, "doubts": ["Some of these results are doubtful; see the notes after them."], "notes_on_the_results": {"doubts": ["On PET-MAD 37 of 112 starts of MoO2F2* on the clean face broke up, so it may split as it lands. Its state is only the lowest that stayed whole."]}, "run_times": ["a search for a fragment's layers with the learned potential PET-MAD (90 atoms): 822 s on 16 vCPUs (AMD EPYC).", "anneals by molecular dynamics, and relaxations with a learned potential, and not DFT (76 atoms): 95 s on one shared H100.", "relaxations with a learned potential, and not DFT (76 atoms): 1 s on one shared H100.", "rev-vdW-DF2 relaxation of a slab in our DFT code, 4 runs (76 atoms): 32 to 35 s each on 16 vCPUs (AMD EPYC).", "rev-vdW-DF2 single point on a slab in our DFT code, with a search for lower electronic states, 3 runs (76 to 81 atoms): 19 to 338 s each on 16 vCPUs (AMD EPYC).", "a search for a fragment's poses with the learned potential PET-MAD (69 atoms): 888 s on 16 vCPUs (AMD EPYC).", "a search for a step's saddles with the learned potential PET-MAD, 3 runs (69 to 81 atoms): 400 to 1,403 s each on 16 vCPUs (AMD EPYC, Intel Xeon).", "a search for a fragment's poses among spectators with the learned potential PET-MAD (81 atoms): 584 s on 16 vCPUs (AMD EPYC).", "rev-vdW-DF2 search for a saddle and its ends in our DFT code, with the learned potential PET-MAD choosing the steps, 2 runs (81 atoms): 477 to 3,621 s each on 16 vCPUs (AMD EPYC).", "r²SCAN+rVV10 single point on a slab in our DFT code, with a search for lower electronic states, 2 runs (76 to 81 atoms): 162 to 212 s each on 16 vCPUs (AMD EPYC).", "optB88-vdW single point on a slab in our DFT code, with a search for lower electronic states, 2 runs (76 to 81 atoms): 38 to 48 s each on 16 vCPUs (AMD EPYC).", "RPBE single point on a slab in our DFT code, with a search for lower electronic states, 2 runs (76 to 81 atoms): 43 to 57 s each on 16 vCPUs (AMD EPYC, Intel Xeon).", "rev-vdW-DF2 force constants of an adsorbate by finite differences in our DFT code (81 atoms): 546 s on 16 vCPUs (AMD EPYC)."]}